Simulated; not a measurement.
{"formula": "V2O3F3", "space_group": "Cm", "property": "band gap", "method": {"name": "HSE06, without phonons or spin–orbit coupling", "program": "dft", "known_error": "In our tests on seven magnetic oxides of Ti or V, HSE06's gap was 0.9 to 2.2 eV wider than the measured one."}, "notes": ["Whether the gap is direct is judged in the zone of the magnetic cell, which is twice as large as the crystal's primitive cell and folds its bands.", "Excitations within a partly filled d shell can absorb light far below this gap.", "The remaining notes are on the crystal's structure and ground state.", "r²SCAN+U+rVV10 can choose the wrong magnetic order, or give one to a crystal that really has none.", "A U can give moments to a compound with one d electron that really has none, as it does the metal SrVO₃, and VO₂, whose ions really pair."], "caution": "The crystal's structure or ground state is in some doubt; see the notes after the results.", "structure": {"cell": {"a": 4.739, "b": 8.485, "c": 4.72, "beta": 103.83}, "sites": [["V", "2a", 0, 0, 0], ["V", "2a", 0.4847, 0, 0.4322], ["O", "2a", 0.6998, 0, 0.2054], ["O", "4b", 0.1881, 0.1451, 0.1917], ["F", "2a", 0.1958, 0, 0.696], ["F", "4b", 0.2049, 0.3582, 0.7127]], "relaxed_in": "r²SCAN+U+rVV10 (U = 1 eV on V)", "starting_structure": "a calculated one from the Alexandria database"}, "values": {"band_gap_eV": 2.65, "gap_type": "indirect", "least_direct_gap_eV": 2.95, "sizes_of_the_largest_moments_within_atomic_spheres_μB": {"V": 0.72}}, "ground_state": {"method": "r²SCAN+U+rVV10", "program": "dft", "energy_above_hull_meV_per_atom": 77, "band_gap_eV": 1.14, "magnetic_order": "antiferromagnetic", "kind_of_order_is_decided_in_this_method": false}, "notes_on_the_results": {"notes": ["The remaining notes are on the crystal's structure and ground state.", "The crystal's relaxation began in space group P1 with 8 atoms in the primitive cell, and ended within 0.03 Å of the higher symmetry of space group Cm.", "Another structure of this formula, one from the Materials Project in space group P1, lies 65 meV per atom below the crystal.", "The magnetic order is undecided, since the lowest states are too close to rank with confidence."]}, "run_times": {"this_property": ["HSE06 single point with band energies (16 atoms, 40 k-points, bands at 7 k-points, spin-polarised): 43 s on 16 vCPUs (AMD EPYC)."]}}